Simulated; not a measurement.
{"formula": "WO3", "space_group": "P2_1/c", "property": "point defect", "of": {"defect": "Fe on W's site"}, "method": {"name": "HSE06 supercell at one k-point, with the atoms relaxed from where r²SCAN left them after a search in PBEsol, and corrected for its size", "program": "VASP 6.6.1, with our DFT code for the band gap and the permittivities, and pydefect 0.10.1 for the correction", "known_error": "Twelve levels of V to Ni in five semiconductors, none an oxide or halide, lay 0.2 eV too near the valence band on average and up to 0.75; those tests had no relaxation in the hybrid."}, "notes": ["Charges from +4 to −5 were calculated, in a supercell of 64 atoms whose images lie 10.4 Å apart. There, at one mean-value k-point, away from Γ, VASP relaxed 120 defect structures with PBEsol, and then, with r²SCAN, the best at each charge that the defect held. A relaxation stops, often at its first step in the second functional, once it is predicted to gain under 4 meV more in the first or 8 meV in the second, and that gain is counted. One that runs out of steps may have up to 50 meV left. The size correction (after Kumagai and Oba) uses a static permittivity of 10 to 60 by axis.", "The remaining notes are on the crystal's structure and ground state.", "The gap in r²SCAN is typically 20 to 30% too narrow, by our tests."], "caution": "Some of these results are doubtful; see the notes after them.", "values": {"stable_charges": null, "transition_levels": null}, "structure": {"cell": {"a": 5.285, "b": 5.193, "c": 7.742, "beta": 91.37}, "sites": [["W", "4e", 0.2458, 0.2351, 0.2139], ["O", "4e", 0.0395, 0.5372, 0.2827], ["O", "4e", 0.2482, 0.1849, 0.4941], ["O", "4e", 0.4687, 0.5315, 0.7173]], "relaxed_in": "r²SCAN", "starting_structure": "a calculated one from the Materials Project"}, "ground_state": {"method": "r²SCAN", "program": "our DFT code", "energy_above_hull_meV_per_atom": 0, "magnetic_order": "none"}, "notes_on_the_results": {"notes": ["VASP then relaxed the perfect cell and nine of the defect's structures in HSE06, on the same lattice. The perfect cell's atoms moved by up to 0.06 Å, which gained 0.15 eV, and the defect's structures were given the same moves beforehand. The valence-band top is the perfect cell's highest level, moved by r²SCAN's step from its k-point to the true top. The gap of 3.07 eV is HSE06's by our DFT code on r²SCAN's structure, less the 0.02 eV by which relaxing narrowed it at the cell's k-point. These values leave out spin–orbit coupling, which narrows the ground state's gap by 0.02 eV.", "With r²SCAN, VASP also ran the states that are stable or nearly so in a larger supercell, of 160 atoms whose images lie 13.9 Å apart, but not every run there finished and came to rest. So they all keep the first cell's energies.", "Its levels in HSE06 aren't settled, since not every run finished soundly.", "Counting from the valence-band top, the study from r²SCAN's energies, in HSE06's gap of 3.09 eV on r²SCAN's structure, has (+4/+1) unsettled at 0.51 eV; (+1/−1) at 1.15 eV; (−1/−3) at 1.66 eV; (−3/−4) at 2.70 eV. Not all of that study's levels are settled.", "These further numbers aren't settled. By HSE06's own states, at +2, +1, −2, −3, −4 and −5, (+1/−3) lies 1.15 eV above the valence-band top, and (−3/−4) lies 0.52 eV below the conduction-band bottom."]}, "run_times": {"this_property": ["Our DFT code, r²SCAN single point (16 atoms, 48 k-points): 5 s on 4 vCPUs (AMD EPYC).", "Our DFT code, HSE06 single point with band energies (16 atoms, 48 k-points, bands at 4 k-points): 72 s on 16 vCPUs (Intel Xeon).", "Our DFT code, r²SCAN single point with band energies (16 atoms, 96 k-points, bands at 4 k-points): 7 s on 4 vCPUs (AMD EPYC).", "Our DFT code, r²SCAN DFPT Γ-point phonons, permittivity and Born charges with their ground state (16 atoms, 72 k-points, further k-points of its own for the field's response): 84 s on 16 vCPUs (Intel Xeon).", "pydefect, finite-size charge corrections, 124 runs: 1 to 4 s each on 4 vCPUs, summing to 4.7 min.", "Its runs, timed or not, include those on the perfect crystal, and the semilocal search for the defect's structures."]}}